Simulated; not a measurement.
{"formula": "CaLaCo", "space_group": "C2/m", "property": "one free layer's structure and bands, and the energy to peel it off the crystal", "method": {"name": "r²SCAN+rVV10", "program": "dft", "known_error": "Layers with moments or a Hubbard U are all but untested against measurement, and in our tests of r²SCAN+rVV10 on others its exfoliation energies lay within the wide scatter of measurements for three crystals and 35% under the one measurement for a fourth, and of gapless layers only graphene has been compared, whose work function it put 0.3 eV too low."}, "notes": ["Energies are for each Å² that the layer has in the crystal.", "The layer's values leave out spin–orbit coupling.", "The free layer keeps the order of spins that it has within the crystal, and no other was tried.", "r²SCAN can give a metal moments that the real one lacks, so the layer's may be false, and so may the bands that it has with them.", "The layer was relaxed with about 14 Å of vacuum between its images, keeping its symmetry, and wasn't tested for distortions or unstable vibrations. Its cell is converged to about 0.3% by its stress, with any steps made between relaxations in fixed cells.", "The space group and the ground state are the bulk crystal's, as are the sizes of the errors in the later notes, though their warnings about the method hold for the layer too.", "The remaining notes are on the crystal's structure and ground state.", "r²SCAN puts the magnetic metals Cr, Fe and Co too low in energy beside many of their compounds, so one that has been made can seem unstable, most of all where that element is among its competing phases.", "r²SCAN+rVV10 can give a metal moments that are too large, or that the real one lacks, and can choose the wrong order."], "caution": "Some of these results are doubtful; see the notes after them.", "structure": {"free_layer": {"layer_group_in_its_standard_setting": "p2_1/m11", "cell": {"a": 3.996, "b": 12.488, "gamma": 90.0}, "columns": ["element", "x", "y", "height_Å", "moment_within_its_sphere_μB"], "atoms": [["Ca", 0.25, 0.4208, -2.354, -0.09], ["Ca", 0.25, 0.9208, -2.354, 0.09], ["Ca", 0.75, 0.0792, 2.354, 0.09], ["Ca", 0.75, 0.5792, 2.354, -0.09], ["La", 0.75, 0.1698, -1.209, 0.01], ["La", 0.75, 0.6698, -1.209, -0.01], ["La", 0.25, 0.3302, 1.209, -0.01], ["La", 0.25, 0.8302, 1.209, 0.01], ["Co", 0.75, 0.461, -0.234, 1.56], ["Co", 0.75, 0.961, -0.234, -1.56], ["Co", 0.25, 0.039, 0.234, -1.56], ["Co", 0.25, 0.539, 0.234, 1.56]], "relaxed_in": "r²SCAN+rVV10"}, "bulk_crystal": {"cell": {"a": 14.862, "b": 3.81, "c": 6.351, "beta": 100.25}, "sites": [["Ca", "4i", 0.0852, 0, 0.2806], ["La", "4i", 0.3399, 0, 0.1931], ["Co", "4i", 0.2513, 0, 0.5955]], "relaxed_in": "r²SCAN+rVV10", "starting_structure": "a calculated one from the Alexandria database"}}, "values": {"exfoliation_energy_meV_per_Å2": 69.8, "exfoliation_energy_meV_per_atom": 281, "layer_band_gap_eV": 0.0, "layer_work_function_eV": 3.05, "layer_magnetic_order": "antiferromagnetic", "layer_thickness_between_outermost_nuclei_Å": 4.71, "layer_strain_when_freed_percent": {"least": -1.7, "greatest": 4.9}, "layer_spacing_in_the_crystal_Å": 7.31, "shortest_contact_between_layers_Å": 3.99}, "ground_state": {"method": "r²SCAN+rVV10", "program": "dft", "energy_above_hull_meV_per_atom": 121, "magnetic_order": "antiferromagnetic"}, "notes_on_the_results": {"notes": ["The layer's bands touch or nearly do, so in this method any gap is under 0.05 eV.", "The cell given is the layer's magnetic one, with 2 times the area of its chemical cell.", "The shortest contact between the crystal's layers is Ca–Ca, which may be partly a chemical bond, unlike those in the van der Waals crystals of our tests.", "The remaining notes are on the crystal's structure and ground state.", "Another structure of this formula, one built by analogy with a form of NaLaCo, in space group P-3m1, lies 89 meV per atom below the crystal."]}, "run_times": {"this_property": ["r²SCAN+rVV10 single point, 11 runs (12 atoms, spin-polarised): from 48 s (70 k-points, cell with vacuum) to 7.5 min (675 k-points) on 16 vCPUs, summing to 37 min.", "r²SCAN+rVV10 relaxation in a fixed cell, 7 runs (12 atoms, 75 k-points, spin-polarised, cell with vacuum): from 40 s (6 steps) to 74 s (5 steps) on 16 vCPUs, summing to 6.3 min.", "r²SCAN+rVV10 single point with band energies (12 atoms, 70 k-points, bands at 84 k-points, spin-polarised, cell with vacuum): 2.0 min on 16 vCPUs (Intel Xeon).", "Together these used 12 vCPU-hours."]}}